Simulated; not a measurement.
{"formula": "NdAuIn", "space_group": "P-62m", "property": "surface energy and work function", "of": {"face": "(1 0 -1 0)", "termination": "Nd, with Au at 0.51 Å beneath it as cut"}, "method": {"name": "r²SCAN on a slab", "program": "our DFT code", "known_error": "In our r²SCAN tests, work functions were 0.2 eV too low on average and up to 0.7 (37 faces of 16 crystals), and five elements' mean surface energies within 21% of measurement; compounds' are untested."}, "notes": ["The surface stress is rough: in our test on one face of a metal, it went from 0.8 to 1.9 N/m with the mesh and the thickness.", "The cut breaks 12.4 Nd–Au (3.14 Å), 12.4 Nd–In (3.36 Å) and 6.2 Au–In (2.97 Å) bonds per nm², for the two new faces together.", "The slab is bare and stoichiometric. A learned potential (PET-OMat) chose its cut and starting positions, from which r²SCAN relaxed it. A reconstruction may have been missed, and no other thickness was tried.", "The values leave out spin–orbit coupling.", "The remaining notes are on the crystal's structure and ground state.", "Nd is calculated as trivalent, with its 4f electrons held in the core, so their moment and levels are left out. Its PAW file is pslibrary's, regenerated with an added f projector that was set by agreement with VASP.", "The ground state's values with spin–orbit coupling are our DFT code's without it, plus the changes that VASP finds in r²SCAN, since our DFT code can't add it with our PAW files that hold 4f electrons in the core."], "caution": "The crystal's structure or ground state is in some doubt; see the notes after the results.", "structure": {"cell": {"a": 7.803, "c": 4.15}, "sites": [["Nd", "3f", 0.4094, 0, 0], ["Au", "1a", 0, 0, 0], ["Au", "2d", "1/3", "2/3", 0.5], ["In", "3g", 0.7478, 0, 0.5]], "relaxed_in": "r²SCAN", "starting_structure": "a measured one from the Crystallography Open Database", "slab": {"atoms": 18, "thickness_A": 13.5, "surface_cell": {"a": 4.15, "b": 7.8, "gamma": 90.0}}}, "values": {"surface_energy_J_per_m2": 1.21, "work_function_eV": 3.25, "tensile_surface_stress_averaged_over_directions_N_per_m": 1.0, "outer_atoms_move_out_from_slab_middle_A": {"Nd": -0.21}}, "ground_state": {"method": "r²SCAN", "program": "our DFT code", "energy_above_hull_meV_per_atom": 0, "magnetic_order_without_4f_moments": "none"}, "notes_on_the_results": {"notes": ["Another cut of this face gives 1.21 J/m².", "The remaining notes are on the crystal's structure and ground state.", "Learned potentials relaxed some other structures of this formula and put them higher, and DFT didn't calculate them, so one may still be lower."]}, "run_times": {"this_property": ["The learned potential PET-OMat, first guess at the structure, which DFT may not use (9 atoms): 11 s on 4 vCPUs (AMD EPYC).", "The learned potential PET-OMat, screening and relaxations of candidate slabs, 3 runs (at most 112 atoms): from 26 s (1 face) to 2.8 min (10 faces) on 16 vCPUs (AMD EPYC), summing to 3.9 min.", "Our DFT code, r²SCAN relaxation in a fixed cell, 5 runs (cell with vacuum): from 30 s (18 atoms, 45 k-points, 5 steps) to 5.0 min (72 atoms, 15 k-points, 5 steps) on 16 vCPUs, summing to 9.3 min.", "Our DFT code, r²SCAN single point, 3 runs: from 6 s (36 atoms, 49 k-points, cell with vacuum) to 13 s (72 atoms, 28 k-points, cell with vacuum) on one H100 GPU, summing to 28 s.", "Our DFT code, r²SCAN single point, 3 runs (9 atoms): from 31 s (784 k-points) to 5.1 min (1,127 k-points) on 4 vCPUs, summing to 7.7 min.", "Our DFT code, r²SCAN single point, 4 runs: from 36 s (18 atoms, 98 k-points, cell with vacuum) to 90 s (36 atoms, 56 k-points, cell with vacuum) on 16 vCPUs (AMD EPYC), summing to 3.9 min.", "Together these used 5.1 vCPU-hours and 28 s of an H100.", "These runs were for 5 cuts of its faces together."]}}